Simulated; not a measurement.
{"formula": "Zr2Fe2GeSiC", "space_group": "Cm", "property": "magnetic ground state among collinear orders", "method": {"name": "r²SCAN", "program": "dft", "known_error": "On metals of V to Ni other than oxides and halides in our tests, it told rightly whether a magnet has a net moment or is an antiferromagnet in 82 of 96, made strong magnets' net moments 14% too large on average, and gave moments to 13 of 22 that have no magnetic order. Its competing phases and elements may have used any of our builds. Put on one zero, their energies agreed within 0.13 meV per atom in nine of ten, but about one magnetic run in fifty ended in another state."}, "notes": ["The moments are spins alone, and a site's is that within a sphere whose radius is about 0.4 of its atom's shortest bond.", "A label such as Fe1 counts that element's sites, in the structure's order.", "r²SCAN puts the magnetic metals Cr, Fe and Co too low in energy beside many of their compounds, so one that has been made can seem unstable, most of all where that element is among its competing phases.", "Plain r²SCAN's moments in the antiferromagnetic metals that we tested were about right where the measured ones are large, but 1 to 2 μB too high where those are about 2 μB or less. Plain r²SCAN also gives moments, small or large, to many metals that have no magnetic order."], "caution": "Some of these results are doubtful; see the notes after them.", "structure": {"cell": {"a": 10.226, "b": 3.608, "c": 6.588, "beta": 124.24}, "sites": [["Zr", "2a", 0, 0, 0], ["Zr", "2a", 0.1288, 0, 0.5736], ["Fe", "2a", 0.3554, 0, 0.1907], ["Fe", "2a", 0.7672, 0, 0.3627], ["Ge", "2a", 0.4239, 0, 0.6225], ["Si", "2a", 0.7074, 0, 0.9509], ["C", "2a", 0.5632, 0, 0.2849]], "relaxed_in": "r²SCAN", "starting_structure": "a calculated one from the Open Quantum Materials Database"}, "values": {"magnetic_order": "antiferromagnetic", "kind_of_order_is_decided_in_this_method": true, "net_moment_μB_per_formula_unit": 0.0, "site_moments_μB": {"Fe1": [2.1, -2.1], "Fe2": [2.2, -2.2]}, "list_of_orders": [{"order": "the ground state's order (spins opposed in none of the Fe1–Fe2 pairs at 2.55 Å, all at 3.69 Å and none at 5.32 Å)", "energy_meV_per_magnetic_atom": -68}, {"order": "spins opposed in none of the Fe1–Fe2 pairs at 2.55 Å, all at 3.69 Å and all at 5.32 Å", "energy_meV_per_magnetic_atom": -37}, {"order": "parallel spins", "energy_meV_per_magnetic_atom": 0}, {"order": "spins opposed in none of the Fe1–Fe2 pairs at 2.55 Å, none at 3.69 Å and all at 5.32 Å", "energy_meV_per_magnetic_atom": 59}, {"order": "spins opposed in all of the Fe1–Fe2 pairs at 2.55 Å, all at 3.69 Å and all at 5.32 Å", "energy_meV_per_magnetic_atom": 165}]}, "ground_state": {"method": "r²SCAN", "program": "dft", "energy_above_hull_meV_per_atom": 65}, "notes_on_the_results": {"notes": ["By their coarse meshes of k-points, the list's energies can be several meV off.", "Spins are parallel out to 3.61 Å, and opposed in all of the Fe1–Fe2 pairs at 3.69 Å and in all at 5.16 Å. The spins form alternating (101) layers, 1.9 Å apart.", "This is the lowest state found from 25 collinear starts. The list's distances and energies, per Fe, are from rougher runs with fewer k-points, on one structure close to the final one. With the two compared states relaxed and with the full k-points, this state lies 41 meV per Fe below parallel spins. The list leaves out further states, from +127 up."]}}